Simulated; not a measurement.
{"formula": "Pd6ZnAs", "space_group": "P4/mmm", "property": "electric field gradients and quadrupole couplings", "method": {"name": "r²SCAN", "program": "dft", "known_error": "In our tests on 74 crystals, 83 quadrupole couplings of various elements lay typically 10% from the measured ones, and within 25% four times in five, though small ones can be far off."}, "notes": ["The gradients are for atoms at rest. Vzz is the tensor's principal value of largest size. A coupling is the size of eQVzz/h, for the isotope's tabulated quadrupole moment Q (Stone, IAEA, INDC(NDS)-0833, 2021). A site's number counts its element's sites in the structure's order."], "caution": "Some of these results are doubtful; see the notes after them.", "structure": {"cell": {"a": 3.877, "c": 7.87}, "sites": [["Pd", "1a", 0, 0, 0], ["Pd", "1b", 0, 0, 0.5], ["Pd", "4i", 0, 0.5, 0.2488], ["Zn", "1c", 0.5, 0.5, 0], ["As", "1d", 0.5, 0.5, 0.5]], "relaxed_in": "r²SCAN", "starting_structure": "a guess, made by putting other elements into a structure that a learned potential had relaxed, and scaling its cell"}, "values": {"sites": {"Pd1": {"Vzz_1e21_V_per_m2": null}, "Pd2": {"Vzz_1e21_V_per_m2": null}, "Pd3": {"Vzz_1e21_V_per_m2": null}, "Zn": {"Vzz_1e21_V_per_m2": 0.5, "asymmetry": 0.0, "isotope": "67Zn", "quadrupole_coupling_size_MHz": 1.48, "highest_NQR_line_MHz": 0.445}, "As": {"Vzz_1e21_V_per_m2": 1.1, "asymmetry": 0.0, "Vzz_axis": "along c", "isotope": "75As", "quadrupole_coupling_size_MHz": 8.27, "highest_NQR_line_MHz": 4.14}}}, "ground_state": {"method": "r²SCAN", "program": "dft", "energy_above_hull_meV_per_atom": 101, "magnetic_order": "none"}, "notes_on_the_results": {"notes": ["In 10²¹ V/m², Vzz comes out as −2.34 (asymmetry 0.00) at Pd1, −7.83 (asymmetry 0.00) at Pd2 and −4.76 (asymmetry 0.29) at Pd3. That isn't given as a value, since it's what is left of large parts that cancel, on which our codes have disagreed.", "By Löwdin's projections, As's p orbital along the axis of Vzz holds 1.09 electrons, and the two across it 1.09 each on average. These counts move charge from anions to cations, so they compare only between sites with like neighbours, and to about 0.03 electron. In our tests an imbalance of under 0.2 electron followed the gradient poorly.", "At Zn, a coarser mesh of k-points may change the gradient by up to a quarter, or by 0.04 × 10²¹ V/m² where it is small."]}, "run_times": {"this_property": ["r²SCAN single point with electric field gradients (8 atoms, 3,150 k-points): 17 s on 16 vCPUs (AMD EPYC).", "r²SCAN single point with electric field gradients (8 atoms, 1,536 k-points): 33 s on 4 vCPUs (AMD EPYC).", "r²SCAN single point (8 atoms, 810 k-points): 25 s on 4 vCPUs (AMD EPYC).", "Together these used 8.4 vCPU-minutes."]}}